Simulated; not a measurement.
{"formula": "MnPd", "space_group": "P4/mmm", "property": "relaxed structure and ground state", "method": {"name": "SCAN", "program": "VASP 6.6.1", "in_general": "The crystal is relaxed with density functional theory in VASP, a plane-wave PAW code, using SCAN, a meta-GGA functional, with spin. DFT starts from a learned potential's guess (PET-MAD or PET-OMat) where that lies near the starting structure, and from the starting structure too where the guess goes far. A few collinear magnetic orders are tried wherever a moment survives, and the relaxation keeps the starting symmetry unless such an order lowers it. All this is at 0 K, for perfectly ordered crystals, without zero-point energy, spin–orbit coupling, a Hubbard U or long-range dispersion forces. VASP gives the energies, forces and stresses, and our own optimiser moves the atoms and the cell, with the stress corrected for the finite cutoff."}, "caution": "Some of these results are doubtful; see the notes after them.", "structure": {"cell": {"a": 2.826, "c": 3.624}, "sites": [["Mn", "1a", 0, 0, 0], ["Pd", "1d", 0.5, 0.5, 0.5]], "relaxed_in": "SCAN", "starting_structure": "a calculated one from the Materials Project", "before_relaxation": {"space_group": "Pm-3m", "cell": {"a": 3.11}, "sites": [["Mn", "1a", 0, 0, 0], ["Pd", "1b", 0.5, 0.5, 0.5]]}}, "values": {"volume_Å3_per_atom": 14.47, "density_g_per_cm3": 9.26, "formation_energy_eV_per_atom": -0.534, "band_gap_eV": 0.0, "magnetic_order": "antiferromagnetic", "net_spin_moment_μB_per_formula_unit": 0.0, "largest_atomic_spin_moment_μB": 4.1}, "measured": ["Measured at an unlisted temperature: a = 2.877 Å and c = 3.585 Å (Philosophical Magazine, Serie 8 16, 1063, 1967; COD 1522067). The relaxed volume is 2.5% smaller."], "notes_on_the_results": {"notes": ["Relaxed MnPd: space group P4/mmm, 2 atoms in the primitive cell, 14.47 Å³ per atom, 9.26 g/cm³", "The crystal began in space group Pm-3m with 2 atoms in the primitive cell, and lost some of that symmetry.", "Neighbours: Mn has 8 Pd at 2.70 Å and 4 Mn at 2.83 Å [cuboctahedron]. Pd has 8 Mn at 2.70 Å and 4 Pd at 2.83 Å [cuboctahedron].", "Formation energy: −0.534 eV per atom, from antiferromagnetic δ-Mn (space group Im-3m, not its usual form) and fcc Pd (space group Fm-3m, ferromagnetic in SCAN, unlike the real metal).", "Magnetism: antiferromagnetic, with no net moment. Spins are opposed in all of the Mn–Mn pairs at 2.83 Å and in none at 3.62 Å. The spins form alternating (110) layers, 2.0 Å apart. The moments within atomic spheres, whose radii are about 0.4 of each atom's shortest bond and so grow with it, are Mn ±4.10 μB.", "This is the lowest state found from seven collinear starts. On the structure relaxed from parallel spins, rougher runs with fewer k-points give the states these energies in meV per Mn, by the share of Mn–Mn pairs that are opposed: all at 3.10 Å, −0.3; parallel, 0; half at 3.10 Å, +16.3; this order (2/3 at 3.10 Å), +28. With each relaxed and with the full k-points, this state lies 182 meV per Mn below parallel spins. The order that is lowest in the list has no final run to set against this one, so the pattern of the opposed spins is in doubt. The list leaves out further states, from +29 up.", "By our own fit to the orders' energies, the couplings compete. So a non-collinear order, which this search leaves out, is likely to be lower.", "This order ends lower than in the list, after a relaxation that strains the crystal by up to 15.6%.", "Band gap (SCAN): none, so it is a metal. Its electrons could fill whole bands, but these overlap the next by at least 1.78 eV. The density of states at the Fermi level, averaged over about 0.1 eV, is 0.11 per eV per atom."], "on_the_method": {"caveats": ["The order that is lowest in the list has no final run to set against this one, so the pattern of the opposed spins is in doubt."]}}, "run_times": {"this_calculation": ["VASP, SCAN single point, 10 runs (spin-polarised, light settings): from 35 s (2 atoms, 256 k-points) to 13 min (8 atoms, 432 k-points) on 4 vCPUs (AMD EPYC), summing to 31 min.", "VASP, SCAN single point (8 atoms, 432 k-points, spin-polarised, light settings): 5.8 min on 16 vCPUs (AMD EPYC).", "The learned potential PET-OMat, finite-difference Hessian to precondition DFT's relaxation, 5 runs: from 7 s (2 atoms) to 8 s (4 atoms) on 4 vCPUs (Intel Xeon), summing to 39 s.", "VASP, SCAN relaxation (2 atoms, 1,458 k-points, spin-polarised, 3 steps): 2.8 min on 4 vCPUs (AMD EPYC).", "VASP, SCAN relaxation, 4 runs (spin-polarised): from 4.3 min (4 atoms, 320 k-points, 3 steps) to 18 min (4 atoms, 1,728 k-points, 4 steps) on 16 vCPUs, summing to 39 min.", "VASP, SCAN single point with band energies (4 atoms, 1,728 k-points, bands at 193 k-points, spin-polarised): 8.4 min on 16 vCPUs (Intel Xeon).", "Together these used 17 vCPU-hours."]}}